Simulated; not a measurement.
{"reaction": "Ti(NMe2)3(acac) → Ti(NMe2)2(acac) + NMe2", "what": "Loss of NMe2 from (acetylacetonato)tris(dimethylamido)titanium as a radical, in the gas", "ligands": {"NMe2": "dimethylamido", "acac": "acetylacetonato"}, "about": "Each species is calculated as one uncharged molecule in vacuum, in its lowest form found, whatever its form in a real solid, liquid or vapour. Molecules are chosen to fill series, and some have never been made.", "series": ["Loss of NMe2 from M(NMe2)3(acac) as a radical, in the gas", "Loss of NMe2 from Ti(NMe2)3Z as a radical, in the gas"], "method": {"program": "The DFT code, in Gaussian basis sets, with all electrons and scalar relativity (X2C).", "structures": "Shapes, conformers and spins were searched with the learned potential OrbMol-v2. The lowest few of each spin were then relaxed in PBE0-D3(BJ), which also gave the harmonic vibrations. That used x2c-TZVPPall on C and H, and the energies' basis on other atoms.", "energies": "Single points on those structures, each with a search for lower electronic states, in x2c-TZVPPall (quadruple zeta from K on) with added diffuse functions, and with no counterpoise correction. Open shells are unrestricted, and so is a singlet where that lowers it. Each species has the spin that is lowest in ωB97M-V, which is the main method. ωB97M(2) is a double hybrid. Its second-order term can fail badly for a partly filled d shell, above all in the first row.", "thermal_terms": "An ideal gas at 1 bar, of rigid rotors with PBE0-D3(BJ)'s unscaled harmonic vibrations. The entropy of modes under about 100 cm⁻¹ is damped by Grimme's formula. Only one conformer counts, so entropies and free energies of floppy molecules are rough. All the methods share these terms, and the spin–orbit shift.", "charges_and_bond_orders": "Intrinsic charges and spin populations come from the DFT code's own form of intrinsic atomic orbitals, and bond orders are Wiberg–Mayer indices in similar orbitals.", "spin_orbit_coupling": "Only degenerate radicals' first-order lowering is counted, from their PBE0 orbitals, or for a free atom from the DFT code's built-in PBE atom."}, "check_against_measurements": "This reaction counts as unchecked, as the check had too few cases like it. On 30 measured transition metals' bond enthalpies (nearly all to F, Cl or methyl, and none of them to Zr or Hf), ωB97M-V is off by a mean of 18 kJ/mol (4.8%), and passes the marks that were set beforehand.", "check_of_the_search": "Of 139 random reactions that were searched again, with 2.5 times the effort and other random starts, 0 of 263 species and 2 of 32 saddles came out over 4 kJ/mol lower. The largest fall in a barrier was 41 kJ/mol (13%). The reaction enthalpies moved by a mean of 0.1 kJ/mol (0.04%). That leaves out 1 whose repeat hadn't ended.", "products_less_reactants": {"enthalpy_at_298_K_kJ_per_mol": {"ωB97M-V": 254.5, "PBE0-D3(BJ)": 225.3, "r²SCAN-D4": 216.1, "ωB97M(2)": 270.4}, "agreement": "The 4 values agree on its sign. They span 54 kJ/mol, or 21% of ωB97M-V's.", "its_parts_kJ_per_mol": {"ωB97M-V electronic energy": 270.2, "spin–orbit shift": 0.0, "PBE0-D3(BJ) zero-point energy": -17.7, "heating to 298 K": 2.0}, "PBE0-D3(BJ)_entropy_at_298_K_J_per_mol_K": 192, "ωB97M-V_Gibbs_energy_at_1_bar_kJ_per_mol": {"298 K": 197, "500 K": 157, "700 K": 117}, "D3(BJ)_dispersion's_part_of_PBE0's_value_kJ_per_mol": 26.5}, "the_broken_bond_in_PBE0-D3(BJ)": {"ligand": "NMe2", "distances_Å": {"Ti–N": 1.921}, "bond_order": 0.98, "relaxed_force_constant_N_per_m": 271, "ligand's_intrinsic_charge_e": -0.31, "ligand's_Bader_charge_e": -0.49, "electronic_energy_to_part_the_unrelaxed_fragments_kJ_per_mol": 307, "their_relaxation_afterwards_kJ_per_mol": {"the rest": -66, "the ligand": -1}}, "ceilings_on_the_rate": {"method": "A rough ceiling, as no path was searched: the equilibrium constant, times the rate at which the two products would rejoin if every collision of hard spheres 5 Å across did so, and at most kT/h. A barrier to rejoining, a change of spin or the need to line up makes the real rate lower, perhaps by powers of ten. It's the forward rate alone, in the high-pressure limit, so a small molecule at a reactor's pressure can be far slower, and a surface far faster. The rates aren't checked against measurements, and an error of 10 kJ/mol changes one 8-fold at 300 °C. The methods share their entropies, whose error can be tenfold too, and isn't in the spread.", "200 °C": {"log10_of_the_rate_per_s": {"ωB97M-V": -8.1, "PBE0-D3(BJ)": -4.9, "r²SCAN-D4": -3.9, "ωB97M(2)": -9.9}, "spread_across_methods_in_powers_of_ten": 6.0, "in_ωB97M-V": {"set_by": "the products' parting", "ΔH_kJ_per_mol": 253, "log10_of_the_prefactor_of_exp(−ΔH/RT)_per_s": 19.8}}, "300 °C": {"log10_of_the_rate_per_s": {"ωB97M-V": -3.2, "PBE0-D3(BJ)": -0.6, "r²SCAN-D4": 0.3, "ωB97M(2)": -4.7}, "spread_across_methods_in_powers_of_ten": 4.9, "in_ωB97M-V": {"set_by": "the products' parting", "ΔH_kJ_per_mol": 252, "log10_of_the_prefactor_of_exp(−ΔH/RT)_per_s": 19.8}}, "400 °C": {"log10_of_the_rate_per_s": {"ωB97M-V": 0.2, "PBE0-D3(BJ)": 2.5, "r²SCAN-D4": 3.2, "ωB97M(2)": -1.0}, "spread_across_methods_in_powers_of_ten": 4.2, "in_ωB97M-V": {"set_by": "the products' parting", "ΔH_kJ_per_mol": 251, "log10_of_the_prefactor_of_exp(−ΔH/RT)_per_s": 19.7}}}, "species": [{"species": "Ti(NMe2)3(acac)", "name": "(acetylacetonato)tris(dimethylamido)titanium", "formula": "C11H25N3O2Ti", "spin": "singlet", "starts_relaxed": {"by the learned potential": 32, "by DFT, until clearly higher": 1}, "in_PBE0-D3(BJ)": {"bonds_to_the_centre": [{"ligand": "NMe2", "count": 1, "distances_Å": {"Ti–N": 1.881}, "bond_order": 1.02, "relaxed_force_constant_N_per_m": 300, "ligand's_intrinsic_charge_e": -0.26}, {"ligand": "NMe2", "count": 1, "distances_Å": {"Ti–N": 1.921}, "bond_order": 0.98, "relaxed_force_constant_N_per_m": 271, "ligand's_intrinsic_charge_e": -0.31}, {"ligand": "NMe2", "count": 1, "distances_Å": {"Ti–N": 1.904}, "bond_order": 1.02, "relaxed_force_constant_N_per_m": 291, "ligand's_intrinsic_charge_e": -0.29}, {"ligand": "acac", "count": 1, "binds": "by 2 of its 2 possible donor atoms", "distances_Å": {"Ti–O": [2.045, 2.104]}, "sum_of_those_bonds'_orders": 0.76, "ligand's_intrinsic_charge_e": -0.51}], "angles_degrees": {"N–Ti–N": [98, 99, 107], "N–Ti–O": [86, 89, 93, 121, 130, 164], "O–Ti–O": [79]}, "centre's_charge_e": {"intrinsic": 1.37, "Bader": 2.18}, "dipole_moment_D": 2.55, "highest_filled_level_eV": -5.65, "orbital_gap_eV": 4.31, "zero_point_energy_kJ_per_mol": 940.4, "entropy_at_298_K_J_per_mol_K": 677, "strongest_harmonic_infrared_bands_[cm⁻¹,km/mol]": [[1000, 187], [1583, 437], [1662, 684], [2965, 527], [3000, 190]], "atoms_Å": "Ti 0.000 0.000 0.000; C -2.634 1.489 -0.206; N -1.857 0.299 -0.034; C -2.609 -0.917 -0.179; H -3.104 1.527 -1.201; H -3.444 1.553 0.536; H -2.003 2.370 -0.095; H -3.386 -1.014 0.594; H -1.955 -1.793 -0.079; H -3.100 -0.983 -1.161; C 1.385 -0.897 2.467; N 0.184 -0.364 1.877; C -0.793 -0.087 2.898; H 1.183 -1.825 3.023; H 2.134 -1.118 1.709; H 1.825 -0.186 3.184; H -1.719 0.273 2.456; H -0.431 0.679 3.602; H -1.012 -0.984 3.497; C 0.958 2.512 -1.248; N 0.843 1.706 -0.052; C 1.416 2.410 1.069; H 0.492 2.023 -2.100; H 2.010 2.714 -1.494; H 0.471 3.488 -1.105; H 1.327 1.826 1.981; H 2.480 2.632 0.899; H 0.913 3.376 1.227; C 2.245 -3.638 -0.949; C 1.445 -2.417 -1.285; O 1.062 -1.723 -0.293; C 1.165 -2.105 -2.609; C 0.430 -0.963 -2.947; C 0.171 -0.637 -4.387; O -0.042 -0.163 -2.097; H 1.655 -4.282 -0.295; H 3.133 -3.341 -0.387; H 2.546 -4.194 -1.835; H 1.530 -2.751 -3.393; H -0.905 -0.545 -4.546; H 0.613 0.335 -4.616; H 0.577 -1.386 -5.064"}}, {"species": "Ti(NMe2)2(acac)", "name": "(acetylacetonato)bis(dimethylamido)titanium", "formula": "C9H19N2O2Ti", "spin": "doublet", "⟨S²⟩_in_ωB97M-V": 0.77, "starts_relaxed": {"by the learned potential": 32, "by DFT, until clearly higher": 2}, "in_PBE0-D3(BJ)": {"bonds_to_the_centre": [{"ligand": "NMe2", "count": 1, "distances_Å": {"Ti–N": 1.886}, "bond_order": 1.01, "relaxed_force_constant_N_per_m": 319, "ligand's_intrinsic_charge_e": -0.3}, {"ligand": "NMe2", "count": 1, "distances_Å": {"Ti–N": 1.907}, "bond_order": 0.91, "relaxed_force_constant_N_per_m": 290, "ligand's_intrinsic_charge_e": -0.36}, {"ligand": "acac", "count": 1, "binds": "by 2 of its 2 possible donor atoms", "distances_Å": {"Ti–O": [1.865, 1.865]}, "sum_of_those_bonds'_orders": 1.51, "ligand's_intrinsic_charge_e": -0.72}], "angles_degrees": {"N–Ti–N": [107], "N–Ti–O": [114], "O–Ti–O": [93]}, "centre's_charge_e": {"intrinsic": 1.38, "Bader": 2.12}, "centre's_intrinsic_spin_population": 0.42, "dipole_moment_D": 0.47, "highest_filled_level_eV": -3.96, "orbital_gap_eV": 2.62, "zero_point_energy_kJ_per_mol": 720.0, "entropy_at_298_K_J_per_mol_K": 590, "strongest_harmonic_infrared_bands_[cm⁻¹,km/mol]": [[920, 151], [992, 395], [1294, 132], [2963, 338], [2973, 304]], "atoms_Å": "Ti 0.000 0.000 0.000; C -0.361 -1.680 -2.375; N 0.469 -1.329 -1.253; C 1.699 -2.074 -1.195; H -0.657 -2.738 -2.347; H -1.275 -1.080 -2.381; H 0.153 -1.507 -3.331; H 2.298 -1.764 -0.335; H 2.310 -1.920 -2.096; H 1.516 -3.154 -1.102; C -1.369 -2.218 1.601; N -0.982 -0.851 1.396; C -1.426 0.027 2.449; H -2.462 -2.328 1.658; H -0.957 -2.622 2.539; H -1.010 -2.840 0.781; H -1.010 -0.261 3.426; H -1.113 1.060 2.259; H -2.521 0.034 2.543; C -1.488 3.695 -1.286; C -0.520 2.739 -0.681; O -0.867 1.470 -0.753; C 0.660 3.152 -0.072; C 1.590 2.325 0.551; C 2.809 2.852 1.223; O 1.446 1.016 0.596; H -1.149 4.725 -1.188; H -1.632 3.470 -2.347; H -2.466 3.599 -0.805; H 0.864 4.214 -0.065; H 2.866 3.937 1.157; H 3.708 2.423 0.771; H 2.814 2.562 2.278"}}, {"species": "NMe2", "name": "dimethylaminyl radical", "formula": "C2H6N", "smiles": "C[N]C", "spin": "doublet", "⟨S²⟩_in_ωB97M-V": 0.754}], "run_times": ["search over shapes, conformers and spins, with the learned potential OrbMol-v2, 3 runs (9 to 42 atoms): 11 to 531 s each on 4 vCPUs (AMD EPYC).", "PBE0-D3(BJ) relaxations and vibrations, in the DFT code, 2 runs (33 to 42 atoms): 976 to 1,797 s each on 16 vCPUs (Intel Xeon).", "single points in four functionals, with PBE0's charges and bond orders, in the DFT code, 2 runs (33 to 42 atoms): 346 to 491 s each on 16 vCPUs (AMD EPYC).", "PBE0-D3(BJ) relaxations and vibrations, in the DFT code (9 atoms): 16 s on 4 vCPUs (AMD EPYC).", "single points in four functionals, with PBE0's charges and bond orders, in the DFT code (9 atoms): 31 s on 4 vCPUs (AMD EPYC).", "PBE0-D3(BJ) single points of the two unrelaxed fragments, in the DFT code (33 atoms): 31 s on 16 vCPUs (AMD EPYC)."]}